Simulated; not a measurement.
{"formula": "K3PdHS2O6Cl2", "space_group": "Cmc2_1", "property": "refractive index and optical absorption", "method": {"name": "r²SCAN by independent particles, moved to HSE06's gap, without excitons, local fields, phonons or spin–orbit coupling", "program": "dft", "known_error": "In our tests on 54 crystals with direct gaps over 1.2 eV, it missed the refractive index measured below the gap by 3% on average, while Abbe numbers were about a quarter too high, and absorption near the edge was often only half the measured."}, "notes": ["If this gap lies between the filled and the empty d levels of Pd, excitations within that shell can absorb light far below it.", "The onsets share the error of HSE06's gap. We have no test on such crystals, and in our tests on nine compounds of Pd, Pt or Ir without moments, none an oxide, fluoride or chloride, HSE06 missed the measured gap by 0.3 eV on average, either way.", "Coordinates of k are in the reciprocal axes of the conventional cell.", "The remaining notes are on the crystal's structure and ground state.", "In our tests on compounds of Rh, Ir, Pd, Pt or Au with oxygen or a halogen, the gap in r²SCAN was typically 30 to 50% narrower than HSE06's, which may itself be too wide."], "structure": {"cell": {"a": 15.113, "b": 10.405, "c": 7.034}, "sites": [["K", "4a", 0, 0.1226, 0], ["K", "8b", 0.2232, 0.3571, 0.1813], ["Pd", "4a", 0, 0.2495, 0.5257], ["H", "4a", 0, 0.4924, 0.7517], ["S", "8b", 0.1091, 0.3544, 0.6822], ["Cl", "8b", 0.1119, 0.1191, 0.3752], ["O", "8b", 0.0787, 0.4882, 0.7459], ["O", "8b", 0.1286, 0.2763, 0.8534], ["O", "8b", 0.1897, 0.3745, 0.5691]], "relaxed_in": "r²SCAN", "starting_structure": "a calculated one from the Materials Project"}, "values": {"refractive_index_at_long_wavelengths": 1.73, "electronic_permittivity": 2.99, "refractive_index_at_589_nm": 1.78, "refractive_index_at_589_nm_by_polarisation": {"along a": 1.88, "along b": 1.73, "along c": 1.71}, "birefringence_at_long_wavelengths": 0.139, "birefringence_at_589_nm": 0.176, "abbe_number": 20, "onset_of_direct_absorption_at_1_per_μm_eV": 3.81, "onset_above_band_gap_eV": 0.14, "onset_of_direct_absorption_at_10_per_μm_eV": 3.95, "direct_absorption_at_589_nm_per_μm": 0, "efficiency_of_an_ideal_solar_cell_0.5_μm_thick_by_direct_absorption_percent": 0.3}, "ground_state": {"method": "r²SCAN", "program": "dft", "energy_above_hull_meV_per_atom": 62, "magnetic_order": "none"}, "notes_on_the_results": {"notes": ["Every transition is moved up by 1.07 eV, which makes the least direct gap 3.70 eV, as in HSE06. That is also its band gap, to within 0.02 eV.", "The transition across r²SCAN's least direct gap, at the zone-boundary point k = (1, 0, 0), is forbidden or nearly so: its Kane energy 2|p|²/m is under 0.01 eV. The first transition at that point whose mean Kane energy is 1 eV or more lies 0.98 eV higher.", "Some polarisation reaches 1 per μm at 3.77 eV, and at 4.50 eV all of them do, a spread of 0.73 eV. By axis, it is first reached at 3.77 eV along a, 4.50 eV along b and 4.04 eV along c. In between, the strongest absorption falls back to 0.86 per μm, at 4.39 eV.", "Up to 11 eV, the mean ε₂, smoothed, has 5 peaks, of which the lowest in energy and the most prominent are 2.1 at 4.0 eV, 4.8 at 5.1 eV, 1.8 at 6.6 eV and 2.4 at 7.2 eV."]}, "run_times": {"this_property": ["HSE06 single point with band energies (30 atoms, 36 k-points, bands at 4 k-points): 60 s on 32 vCPUs (AMD EPYC).", "r²SCAN single point with independent-particle optics, 2 runs (30 atoms, 36 k-points): 72 s (1 k-point for the optics, 63 empty bands) and 16 min (119 empty bands) on 4 vCPUs (AMD EPYC).", "Together these used 99 vCPU-minutes."]}}